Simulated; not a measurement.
{"formula": "CH4Co2O7P2", "space_group": "C2/c", "property": "electric field gradients and quadrupole couplings", "method": {"name": "r²SCAN+rVV10", "program": "dft", "known_error": "In our tests on 74 crystals, none a known magnet or with a U, 83 quadrupole couplings lay typically 10% from the measured ones, but small ones can be far off, and in four salts with nearly degenerate d orbitals Fe's Mössbauer splittings were mostly 1.6 to 3 times too large."}, "notes": ["The gradients are for atoms at rest. Vzz is the tensor's principal value of largest size. A coupling is the size of eQVzz/h, for the isotope's tabulated quadrupole moment Q (Stone, IAEA, INDC(NDS)-0833, 2021). A site's number counts its element's sites in the structure's order.", "The gradients are those of the magnetic state, whose order, uneven filling of the orbitals or slight distortion can give a site a gradient or an asymmetry that the structure's symmetry forbids. Where it makes a site's atoms differ, the largest is given. An NQR line leaves out the hyperfine field of that order, which would split it.", "Our tests had no ²H. Where water or a CH₃, NH₃ or NH₄ group turns, a measured coupling is an average, and can be far smaller.", "The remaining notes are on the crystal's structure and ground state.", "Without a U, the gap in r²SCAN+rVV10 of a compound with moments on an open d shell can be several times too narrow.", "r²SCAN+rVV10 can choose the wrong magnetic order, or give one to a crystal that really has none."], "caution": "Some of these results are doubtful; see the notes after them.", "values": {"sites": {"Co1": {"Vzz_1e21_V_per_m2": -10.9, "asymmetry": 0.19, "Vzz_axis": "at 90° to its shortest bond (to O)", "isotope": "59Co", "quadrupole_coupling_size_MHz": 111, "highest_NQR_line_MHz": 23.7}, "Co2": {"Vzz_1e21_V_per_m2": -4.33, "asymmetry": 0.27, "Vzz_axis": "at 46° to its shortest bond (to O)", "isotope": "59Co", "quadrupole_coupling_size_MHz": 44.0, "highest_NQR_line_MHz": 9.36}, "Co3": {"Vzz_1e21_V_per_m2": -10.6, "asymmetry": 0.3, "Vzz_axis": "at 89° to its shortest bond (to O)", "isotope": "59Co", "quadrupole_coupling_size_MHz": 108, "highest_NQR_line_MHz": 22.9}, "H1": {"Vzz_1e21_V_per_m2": 3.37, "asymmetry": 0.13, "isotope": "2H", "quadrupole_coupling_size_MHz": 0.233, "highest_NQR_line_MHz": 0.182}, "H2": {"Vzz_1e21_V_per_m2": 2.8, "asymmetry": 0.01, "isotope": "2H", "quadrupole_coupling_size_MHz": 0.193, "highest_NQR_line_MHz": 0.146}, "H3": {"Vzz_1e21_V_per_m2": 2.76, "asymmetry": 0.0, "isotope": "2H", "quadrupole_coupling_size_MHz": 0.191, "highest_NQR_line_MHz": 0.143}, "H4": {"Vzz_1e21_V_per_m2": 2.82, "asymmetry": 0.13, "isotope": "2H", "quadrupole_coupling_size_MHz": 0.195, "highest_NQR_line_MHz": 0.153}, "C": {"Vzz_1e21_V_per_m2": -0.31, "asymmetry": 0.68}, "P1": {"Vzz_1e21_V_per_m2": -1.84, "asymmetry": 0.59}, "P2": {"Vzz_1e21_V_per_m2": -0.63, "asymmetry": 0.55}, "O1": {"Vzz_1e21_V_per_m2": 8.82, "asymmetry": 0.5, "isotope": "17O", "quadrupole_coupling_size_MHz": 5.46, "highest_NQR_line_MHz": 1.57}, "O2": {"Vzz_1e21_V_per_m2": 8.58, "asymmetry": 0.8, "isotope": "17O", "quadrupole_coupling_size_MHz": 5.31, "highest_NQR_line_MHz": 1.45}, "O3": {"Vzz_1e21_V_per_m2": -12.8, "asymmetry": 0.67, "isotope": "17O", "quadrupole_coupling_size_MHz": 7.91, "highest_NQR_line_MHz": 2.21}, "O4": {"Vzz_1e21_V_per_m2": 8.47, "asymmetry": 0.6, "isotope": "17O", "quadrupole_coupling_size_MHz": 5.24, "highest_NQR_line_MHz": 1.48}, "O5": {"Vzz_1e21_V_per_m2": 8.46, "asymmetry": 0.36, "isotope": "17O", "quadrupole_coupling_size_MHz": 5.24, "highest_NQR_line_MHz": 1.53}, "O6": {"Vzz_1e21_V_per_m2": 8.04, "asymmetry": 0.84, "isotope": "17O", "quadrupole_coupling_size_MHz": 4.98, "highest_NQR_line_MHz": 1.35}, "O7": {"Vzz_1e21_V_per_m2": 8.64, "asymmetry": 0.78, "isotope": "17O", "quadrupole_coupling_size_MHz": 5.35, "highest_NQR_line_MHz": 1.47}}}, "structure": {"cell": {"a": 18.742, "b": 8.201, "c": 8.863, "beta": 106.86}, "sites": [["Co", "4c", 0.25, 0.25, 0], ["Co", "4e", 0, 0.5263, 0.25], ["Co", "8f", 0.1844, 0.3876, 0.4339], ["H", "8f", 0.0672, 0.3031, 0.5415], ["H", "8f", 0.0616, 0.0739, 0.1771], ["H", "8f", 0.0926, 0.0402, 0.0089], ["H", "8f", 0.1438, 0.2309, 0.6489], ["C", "8f", 0.1037, 0.1081, 0.1194], ["P", "8f", 0.0931, 0.3222, 0.0749], ["P", "8f", 0.1946, 0.0438, 0.243], ["O", "8f", 0.0199, 0.3439, 0.9429], ["O", "8f", 0.0883, 0.4085, 0.2278], ["O", "8f", 0.1177, 0.272, 0.5414], ["O", "8f", 0.1592, 0.3825, 0.0235], ["O", "8f", 0.1843, 0.1248, 0.8065], ["O", "8f", 0.2217, 0.1708, 0.3731], ["O", "8f", 0.2467, 0.0427, 0.1377]], "relaxed_in": "r²SCAN+rVV10", "starting_structure": "a measured one from the Crystallography Open Database"}, "ground_state": {"method": "r²SCAN+rVV10", "program": "dft", "energy_above_hull_meV_per_atom": 37, "magnetic_order": "antiferromagnetic"}, "notes_on_the_results": {"notes": ["By Löwdin's projections, Co1's d orbitals hold 7.25 electrons, and dxy + dx²−y² − (dxz + dyz)/2 − dz² is −0.38, with z along the axis of Vzz; Co2's d orbitals hold 7.27 electrons, and dxy + dx²−y² − (dxz + dyz)/2 − dz² is −0.02, with z along the axis of Vzz; Co3's d orbitals hold 7.24 electrons, and dxy + dx²−y² − (dxz + dyz)/2 − dz² is −0.44, with z along the axis of Vzz. These counts move charge from anions to cations, so they compare only between sites with like neighbours, and to about 0.03 electron. A positive imbalance makes Vzz more positive, but uneven p orbitals, which aren't counted, often outweigh it.", "Where the asymmetry is near 1, Vzz's sign and axis say little."]}, "run_times": {"this_property": ["r²SCAN+rVV10 single point with electric field gradients (128 atoms, 32 k-points, spin-polarised): 12 min on 16 vCPUs (AMD EPYC).", "r²SCAN+rVV10 single point (128 atoms, 32 k-points, spin-polarised): 14 min on 16 vCPUs (AMD EPYC).", "Together these used 6.8 vCPU-hours."]}}